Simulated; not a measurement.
{"fragment": "Ni(tmeda)Cl", "formula": "NiC6H16N2Cl", "abbreviations": {"tmeda": "tetramethylethylenediamine, C6H16N2"}, "face": "Ni(111)", "about": "Part of a network of reactions for the thermal atomic layer deposition of Ni on itself. The slab was cut from the crystal at rev-vdW-DF2's lattice (a = 3.497 Å), and is 6.1 Å thick, with its lowest 50% of atoms held. It's a magnet in rev-vdW-DF2, with up to 0.7 μB on an atom, and the learned potentials that proposed its structures take no spin. In rev-vdW-DF2's tests of this slab with Cl, CO and an adatom, a finer k-mesh than the energies' moved an energy of adsorption by up to 0.01 eV (0.8%), a wider cell (where the site was the same) by 0.007 eV (0.4%), and more held layers by 0.01 eV (0.6%), where the percentages are of those energies' mean size. r²SCAN+rVV10 makes the clean slab a stronger magnet than rev-vdW-DF2 does (0.81 μB an atom against 0.65), and can stand apart on it: counted from CH₄ and H₂, it puts a C atom 0.48 eV higher, against at most 0.13 on the pure metals without spin.", "method": "Plane-wave PAW DFT. rev-vdW-DF2 made the structures and vibrations, from starts that learned potentials proposed, and r²SCAN+rVV10, optB88-vdW and RPBE are single points on those structures. optB88-vdW is close kin to rev-vdW-DF2, so their agreement shows little, and RPBE has no dispersion, so it binds large fragments too weakly. A star marks what is adsorbed. Each fragment is alone in its cell on a clean face, where a film that grows is crowded and rough. Energies are electronic, with no zero-point energy unless they say so. The slab is Ni100, with its lowest 50 atoms held, in a cell of 1.32 nm² by 25 Å, with a dipole correction. Its k-mesh is 2×2 shifted for structures and 2×2 shifted for energies, which are extrapolated from a Gaussian smearing of 0.2 eV. Each energy had a search for lower electronic states. rev-vdW-DF2's also tested for a magnet, and the other methods have spin only where it found one. Free molecules and solids were relaxed in rev-vdW-DF2 too, in cells and meshes of their own, and each method has one cutoff for them and the slab. Atoms count as bonded within 1.22 times the sum of their covalent radii plus 0.1 Å, and hollows of different stacking aren't told apart. Wavenumbers are with the slab held still, so by the reduced mass the stretch of a bond to one of its atoms is too low, by up to about half where that atom is much the lighter.", "search": "The learned potential PET-MAD relaxed 112 starts, which were made by docking it at random sites. It then tried 96 changes to the lowest. Another learned potential relaxed 144 more starts. DFT relaxed 2 of the proposed structures.", "known_errors": ["Against 9 binding energies of H, O and small molecules on Ru, Rh and Ir, derived from measurements, the mean absolute error was 0.33 eV (29% of the mean size) in rev-vdW-DF2, 0.49 (43%) in r²SCAN+rVV10, 0.33 (29%) in optB88-vdW and 0.29 (25%) in RPBE. In rev-vdW-DF2, all of them were too strong. RPBE's error is mostly that of NH₃ and two alkanes, which it binds too weakly or not at all. In rev-vdW-DF2, 7 differences between them of over 0.2 eV (0.61 on average) were 25% off, and 100% had the right sign. So rev-vdW-DF2 missed our pass mark (0.2 eV and 25%, with differences under 50% off and 85% right in sign). Trends between faces are barely tested. No measured case had a halogen, a precursor or a large ligand, or was on Mo or a compound.", "In all 26 whole reactions that were checked against tabulated enthalpies (of metal halides, carbonyls and RuO₄), all four methods put the way from the gaseous precursor to the film too far uphill, by a mean 1.6 to 1.9 eV a molecule (47% to 57% of the mean size). Their spread doesn't show this error, and how it's shared among the steps is unknown.", "A random 75 early fragments were searched again, about three times as hard and from another seed. In rev-vdW-DF2 that found a state over 0.1 eV lower (3% of a mean formation energy) in 6 of them, by at most 0.8 eV. The larger ones among them had had about 50 to 65 starts on PET-MAD, where later ones have 112."], "first_starts_that_became_something_else_on_PET-MAD": {"Ni(tmeda)* + Cl*": 79}, "formation_energy_eV": {"reaction": "Ni(solid) + 6 CH4(g) + 2 NH3(g) + HCl(g) → Ni(tmeda)Cl* + 7.5 H2(g)", "rev-vdW-DF2": 3.16, "r²SCAN+rVV10": 3.3, "optB88-vdW": 2.85, "RPBE": 6.53, "range": "3.68 eV, 93% of their mean size (0.45 eV without RPBE)", "signs": "agree"}, "in_rev-vdW-DF2": {"bonded": "Ni to 3 Ni; Cl to 1 Ni", "bonds_to_the_slab_Å": {"Ni1–Ni(s)": [2.38, 2.39, 2.48], "Cl26–Ni(s)": [2.22]}, "own_bonds_Å": {"Ni1–N6": 2.16, "C2–N6": 1.48, "N6–C7": 1.48, "N6–C11": 1.49, "C11–C14": 1.51, "Ni1–N17": 2.12, "C14–N17": 1.48, "N17–C18": 1.48, "N17–C22": 1.48, "Ni1–Cl26": 2.42}, "bader_charge_e": 0.12, "bader_charges_e": {"Ni1": 0.48, "C2": 0.29, "N6": -0.93, "C7": 0.29, "C11": 0.31, "C14": 0.31, "N17": -0.93, "C18": 0.29, "C22": 0.29, "Cl26": -0.53}, "work_function_eV": {"clean": 5.34, "with_it": 3.8}, "d_band_centre_of_the_bonded_atoms_when_clean_eV": -1.46, "moment_of_the_cell_μB": {"clean": 64.57, "with_it": 65.03}, "largest_move_of_a_slab_atom_Å": 0.12, "wavenumbers_cm-1": "43 50 53 72 88 97 116 124 143 182 195 209 217 227 238 248 269 290 301 313 364 400 433 441 454 475 579 758 784 921 936 980 992 1000 1025 1047 1075 1078 1105 1140 1162 1192 1218 1222 1261 1271 1334 1364 1380 1383 1406 1411 1413 1417 1420 1425 1432 1436 1439 1444 1448 1455 2866 2874 2880 2886 2891 2911 2927 2951 2956 2981 2989 3003 3011 3035 3039 3051", "structure_Å": "Ni1 0.00 0.00 1.95; C2 0.69 -2.26 3.80; H3 1.31 -2.74 4.58; H4 -0.35 -2.18 4.16; H5 0.69 -2.88 2.90; N6 1.23 -0.92 3.47; C7 2.65 -1.08 3.12; H8 3.07 -0.12 2.79; H9 2.75 -1.80 2.30; H10 3.23 -1.46 3.99; C11 1.12 -0.02 4.65; H12 1.27 -0.58 5.58; H13 1.94 0.72 4.58; C14 -0.22 0.69 4.67; H15 -0.27 1.37 5.55; H16 -1.04 -0.03 4.75; N17 -0.43 1.47 3.42; C18 0.50 2.61 3.34; H19 1.54 2.28 3.22; H20 0.41 3.25 4.25; H21 0.25 3.22 2.46; C22 -1.81 1.99 3.41; H23 -1.97 2.56 2.48; H24 -2.52 1.16 3.44; H25 -1.97 2.66 4.28; Cl26 -2.05 -1.23 2.32; Ni(s) 1.40 0.79 0.06; Ni(s) 0.20 -1.36 0.00; Ni(s) -1.06 0.82 -0.01; Ni(s) -2.30 -1.35 0.12"}, "doubts": ["Some of these results are doubtful; see the notes after them."], "notes_on_the_results": {"doubts": ["In DFT 1 of its 2 starts didn't stay whole, and the lowest of those became Ni(tmeda)* + Cl*, so this minimum may be a high and short-lived one, whose energy is no guide to how strongly the face binds it."]}, "run_times": ["a search for a fragment's poses with the learned potential PET-MAD (126 atoms): 1,132 s on 16 vCPUs (AMD EPYC).", "relaxations with a learned potential, and not DFT (126 atoms): 25 s on one shared H100.", "rev-vdW-DF2 relaxation of a slab, 3 runs (100 to 126 atoms): 535 to 946 s each on 16 vCPUs (AMD EPYC, Intel Xeon).", "rev-vdW-DF2 single point on a slab, with a search for lower electronic states, 3 runs (100 to 126 atoms): 339 to 610 s each on 16 vCPUs (AMD EPYC, Intel Xeon).", "r²SCAN+rVV10 single point on a slab, with a search for lower electronic states, 2 runs (100 to 126 atoms): 732 to 3,298 s each on 16 vCPUs (Intel Xeon).", "optB88-vdW single point on a slab, with a search for lower electronic states, 2 runs (100 to 126 atoms): 379 to 526 s each on 16 vCPUs (Intel Xeon).", "RPBE single point on a slab, with a search for lower electronic states, 2 runs (100 to 126 atoms): 332 to 389 s each on 16 vCPUs (Intel Xeon).", "rev-vdW-DF2 force constants of an adsorbate by finite differences in the DFT code, 5 runs (126 atoms): 1,747 to 6,665 s each on 16 vCPUs (AMD EPYC, Intel Xeon)."]}